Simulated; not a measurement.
{"material": "amorphous Y₅₇Si₂₉Al₁₄ oxide", "family": "amorphous high-κ oxides", "design": {"base": "Y", "second": "Si", "second_percent": 29, "third": "Al", "third_percent": 14, "fourth": null, "fourth_percent": 0, "nitrogen": 0}, "nominal_atomic_percent": {"Al": 5.29, "O": 62.19, "Si": 10.96, "Y": 21.55}, "method": "One cell of this glass, which learned potentials quenched from the melt and DFT then relaxed. One cell's values scatter about the glass's. Springs kept the hot anions from pairing. So fast a quench leaves more disorder than a real glass has, and the composition may really crystallise or unmix. VASP then calculated the cells in r²SCAN+rVV10 at one k-point, without spin. A cell counts as relaxed if no force is over 0.15 eV/Å. A learned potential proposes how the ions follow a strain or a field, and directions in which it slides are pinned. That can leave one cell's modulus a fifth too high. The moduli are Voigt's averages, an upper bound. Neighbours are counted within 1.32 times the cation's usual distance to its three nearest anions, and their means are over the cations. The mean bond length averages each kind of bond's median. The formation energy is from the elements' crystals and molecules, whose runs had their own cutoff and k-meshes, with no correction. The electrons' responses are plain r²SCAN's. The spectrum is of independent electrons on a finer mesh, with the empty bands raised by HSE06's shift. Tauc's line is fitted where α is 30,000 to 200,000 per cm, and no gap is given where it ends well below the cells' lowest transitions. The index is at 633 nm, from ε∞ in a finite field, with that spectrum's dispersion.", "check_against_measurements": {"summary": "Against measurements on dense films and bulk glasses of oxides and oxynitrides, this method's mean error, and its root-mean-square error in a change, were: density 1% low and 5% (45 cases); Young's modulus 18% low and 21% (29 cases); index 1% high and 3% (34 cases); dielectric constant κ 3% low and 37% (76 cases); Tauc gap 13% low and 23% (31 cases, and 1 with no value). Over amorphous materials of all sorts, they were 1% high and 2% for 50 bond lengths, and 1% high and 13% for 53 coordination numbers. No formation energy or thermal conductivity was compared.", "properties": {"density": {"bar": "met", "least_change_taken_as_resolved": "12%"}, "Young's modulus": {"bar": "missed, with an error in a change of 21% (23% among films), against a bar of 11% and 64% for predicting no change", "least_change_taken_as_resolved": "26%"}, "refractive index": {"bar": "missed, with an error in a change of 4.1% among films, against a bar of 3.5% and 19% for predicting no change", "least_change_taken_as_resolved": "7%"}, "dielectric constant κ": {"bar": "missed, with an error in a change of 37% (45% among films), against a bar of 15% and 90% for predicting no change", "least_change_taken_as_resolved": "57%"}, "Tauc gap": {"bar": "missed, with an error in a change of 23%, against a bar of 9% and 39% for predicting no change", "least_change_taken_as_resolved": "26%"}, "mean bond length": {"bar": "missed, with an error in a change of 2.7% among films, against a bar of 2% and 22% for predicting no change", "least_change_taken_as_resolved": "4%"}, "mean coordination number": {"bar": "missed, with an error in a change of 13% (15% among films), against a bar of 10% and 69% for predicting no change", "least_change_taken_as_resolved": "17%"}}}, "atoms_in_the_cell": {"Al": 5, "O": 61, "Si": 11, "Y": 21}, "density_g_per_cm3": 4.169, "youngs_modulus_gpa": 94.218, "mean_coordination": 5.378, "mean_bond_length_angstrom": 2.1, "formation_energy_ev_per_atom": -3.521, "static_dielectric_constant": 12.917, "refractive_index": 1.808, "tauc_gap_ev": 6.097, "bulk_modulus_gpa": 84.492, "shear_modulus_gpa": 35.847, "electronic_dielectric_constant": 3.199, "hse06_gap_between_levels_at_gamma_ev": 5.56, "failures": [], "structure_from_the_learned_potential": {"cubic_cell_side_angstrom": 10.966, "positions_angstrom": {"Al": [[5.965, 2.346, 3.382], [4.282, 0.479, 5.328], [0.213, 3.145, 3.635], [7.079, 5.428, 8.003], [4.478, 4.497, 2.003]], "O": [[2.924, 7.224, 6.451], [7.714, 9.07, 8.476], [5.608, 9.422, 6.96], [7.997, 6.041, 9.31], [4.085, 6.049, 2.77], [0.336, 7.978, 1.924], [2.222, 9.908, 9.015], [5.177, 4.152, 0.456], [5.479, 1.316, 2.089], [2.606, 10.141, 2.32], [7.135, 6.336, 2.165], [1.725, 4.87, 9.061], [0.722, 1.676, 2.745], [7.961, 7.823, 0.264], [8.077, 3.978, 0.531], [4.999, 7.067, 0.263], [0.702, 9.982, 6.69], [8.004, 5.465, 4.574], [5.759, 4.381, 8.531], [10.629, 9.304, 4.25], [7.561, 8.552, 5.413], [2.869, 1.162, 4.457], [7.768, 2.072, 6.092], [6.084, 6.928, 7.662], [1.195, 0.731, 0.341], [7.576, 0.595, 0.404], [10.107, 2.353, 0.724], [4.071, 1.163, 10.651], [2.665, 3.871, 6.981], [9.522, 0.543, 7.568], [7.782, 2.186, 3.374], [8.206, 4.611, 7.024], [6.299, 1.175, 8.847], [6.345, 8.933, 2.166], [10.43, 4.652, 10.345], [0.033, 4.619, 6.996], [4.917, 4.705, 5.846], [1.39, 4.209, 4.342], [1.653, 5.544, 0.719], [0.488, 7.095, 9.831], [3.306, 9.769, 5.543], [4.195, 1.1, 7.01], [8.896, 2.584, 9.422], [5.006, 7.979, 4.817], [8.745, 0.14, 4.513], [3.175, 8.724, 0.241], [3.291, 7.131, 9.053], [10.471, 6.748, 3.99], [5.233, 2.08, 4.922], [5.212, 8.88, 9.373], [10.475, 4.349, 2.591], [5.712, 10.525, 4.625], [10.079, 10.804, 1.692], [10.323, 9.817, 9.755], [5.94, 4.074, 3.057], [2.5, 7.922, 3.908], [0.711, 2.465, 8.15], [3.371, 3.292, 2.578], [8.765, 8.483, 2.678], [9.961, 2.579, 4.847], [10.105, 7.701, 7.262]], "Si": [[0.86, 5.552, 10.315], [4.101, 7.886, 10.191], [8.569, 1.698, 4.753], [1.273, 3.93, 7.781], [3.372, 8.174, 5.238], [10.948, 1.142, 1.358], [6.25, 8.488, 8.127], [6.106, 9.179, 5.391], [9.406, 3.428, 10.712], [10.3, 8.15, 3.188], [7.525, 7.873, 1.798]], "Y": [[5.995, 2.109, 10.953], [3.277, 3.331, 4.858], [9.635, 5.994, 5.921], [4.245, 0.008, 8.867], [9.327, 7.76, 9.473], [5.886, 2.573, 7.068], [8.373, 4.445, 2.758], [6.664, 5.692, 10.955], [1.42, 8.188, 7.889], [9.521, 2.858, 7.327], [0.587, 0.301, 8.493], [1.064, 9.441, 0.399], [3.969, 5.517, 7.699], [3.157, 1.242, 1.719], [9.49, 9.69, 6.181], [7.838, 10.794, 2.362], [1.294, 5.879, 2.818], [5.946, 5.892, 4.38], [1.567, 10.371, 4.243], [8.264, 0.2, 9.392], [4.125, 8.287, 2.193]]}}, "structure_relaxed_by_dft": {"cubic_cell_side_angstrom": 10.94, "positions_angstrom": {"Al": [[5.951, 2.35, 3.369], [4.271, 0.487, 5.318], [0.217, 3.138, 3.638], [7.068, 5.413, 7.98], [4.434, 4.5, 1.991]], "O": [[2.91, 7.203, 6.437], [7.713, 9.045, 8.436], [5.59, 9.401, 6.939], [8.0, 6.013, 9.279], [4.032, 6.035, 2.79], [0.335, 7.957, 1.902], [2.226, 9.884, 8.984], [5.149, 4.136, 0.457], [5.47, 1.318, 2.078], [2.621, 10.13, 2.333], [7.101, 6.314, 2.152], [1.743, 4.864, 9.047], [0.706, 1.646, 2.77], [7.933, 7.821, 0.247], [8.048, 3.963, 0.518], [4.974, 7.039, 0.279], [0.705, 9.951, 6.656], [7.99, 5.43, 4.556], [5.757, 4.381, 8.559], [10.604, 9.282, 4.235], [7.533, 8.506, 5.386], [2.854, 1.186, 4.466], [7.746, 2.051, 6.085], [6.071, 6.908, 7.65], [1.19, 0.733, 0.347], [7.564, 0.603, 0.397], [10.07, 2.347, 0.756], [4.06, 1.167, 10.613], [2.676, 3.855, 6.967], [9.504, 0.537, 7.531], [7.761, 2.186, 3.365], [8.173, 4.581, 6.994], [6.297, 1.179, 8.821], [6.311, 8.912, 2.158], [10.424, 4.644, 10.339], [0.035, 4.61, 7.003], [4.94, 4.697, 5.854], [1.375, 4.209, 4.367], [1.693, 5.528, 0.731], [0.505, 7.085, 9.826], [3.292, 9.759, 5.531], [4.189, 1.109, 6.997], [8.9, 2.568, 9.402], [4.976, 7.962, 4.799], [8.713, 0.124, 4.497], [3.174, 8.736, 0.236], [3.288, 7.121, 9.033], [10.447, 6.731, 3.977], [5.226, 2.079, 4.908], [5.214, 8.861, 9.361], [10.458, 4.336, 2.586], [5.693, 10.503, 4.598], [10.047, 10.754, 1.683], [10.311, 9.79, 9.709], [5.9, 4.073, 3.048], [2.462, 7.907, 3.9], [0.718, 2.455, 8.146], [3.322, 3.296, 2.559], [8.73, 8.45, 2.673], [9.937, 2.568, 4.846], [10.092, 7.667, 7.239]], "Si": [[0.883, 5.542, 10.307], [4.094, 7.875, 10.176], [8.545, 1.685, 4.744], [1.285, 3.917, 7.772], [3.344, 8.162, 5.224], [10.914, 1.127, 1.371], [6.241, 8.469, 8.107], [6.084, 9.153, 5.365], [9.393, 3.418, 10.694], [10.273, 8.132, 3.169], [7.492, 7.851, 1.781]], "Y": [[5.988, 2.114, 10.906], [3.282, 3.349, 4.842], [9.624, 5.964, 5.894], [4.244, 0.011, 8.838], [9.314, 7.725, 9.445], [5.873, 2.59, 7.048], [8.357, 4.43, 2.739], [6.631, 5.658, 10.903], [1.417, 8.158, 7.87], [9.499, 2.845, 7.309], [0.597, 0.294, 8.449], [1.054, 9.417, 0.378], [3.965, 5.501, 7.701], [3.154, 1.251, 1.695], [9.467, 9.652, 6.163], [7.792, 10.766, 2.353], [1.327, 5.869, 2.832], [5.942, 5.891, 4.363], [1.543, 10.383, 4.229], [8.255, 0.192, 9.365], [4.09, 8.288, 2.201]]}}, "run_times": ["melt and quench on the learned potential PET-MAD-S 1.6 (with VASP's single points, to correct its pressure), 6 runs (98 to 103 atoms): 4,275 to 8,109 s each on 4 vCPUs (AMD EPYC, Intel Xeon).", "r²SCAN+rVV10 relaxation in VASP, 6 runs (98 to 103 atoms): 344 to 2,170 s each on 16 vCPUs (AMD EPYC).", "r²SCAN response to a field in VASP, 4 runs (98 to 103 atoms): 2,035 to 2,442 s each on 16 vCPUs (AMD EPYC, Intel Xeon).", "r²SCAN+rVV10 force constants in VASP, 4 runs (98 to 103 atoms): 468 to 758 s each on 16 vCPUs (AMD EPYC, Intel Xeon).", "r²SCAN+rVV10 elastic constants in VASP, 6 runs (98 to 103 atoms): 618 to 1,063 s each on 16 vCPUs (AMD EPYC).", "HSE06 levels in VASP, 4 runs (98 to 103 atoms): 180 to 297 s each on 16 vCPUs (AMD EPYC).", "r²SCAN optical spectrum in VASP, 4 runs (98 to 103 atoms): 568 to 1,059 s each on 16 vCPUs (AMD EPYC, Intel Xeon)."]}